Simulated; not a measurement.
{"formula": "BiSI", "space_group": "Pnma", "property": "relaxed structure and ground state", "method": {"name": "optB86b-vdW", "program": "VASP 6.6.1", "in_general": "The crystal is relaxed with density functional theory in VASP, a plane-wave PAW code, using optB86b-vdW, a nonlocal van der Waals functional, with spin. DFT starts from a learned potential's guess (PET-MAD or PET-OMat) where that lies near the starting structure, and from the starting structure too where the guess goes far. A few collinear magnetic orders are tried wherever a moment survives, and the relaxation keeps the starting symmetry unless such an order lowers it. All this is at 0 K, for perfectly ordered crystals, without zero-point energy, spin–orbit coupling or a Hubbard U. VASP gives the energies, forces and stresses, and our own optimiser moves the atoms and the cell, with the stress corrected for the finite cutoff.", "caveats": ["Spin–orbit coupling, which is left out, may narrow or close this gap. In our tests on 266 insulators with bismuth, pooled over methods from PBE and r²SCAN to hybrids and G₀W₀, it took 0.45 eV off the gap in the median, and up to 1.7."]}, "values": {"volume_Å3_per_atom": 30.64, "density_g_per_cm3": 6.65, "formation_energy_eV_per_atom": -0.452, "band_gap_eV": 1.66, "least_direct_gap_eV": 1.69, "magnetic_order": "none"}, "structure": {"cell": {"a": 8.518, "b": 4.166, "c": 10.358}, "sites": [["Bi", "4c", 0.1345, 0.25, 0.1227], ["S", "4c", 0.3387, 0.25, 0.4496], ["I", "4c", 0.5104, 0.25, 0.8294]], "relaxed_in": "optB86b-vdW", "starting_structure": "a measured one from the Crystallography Open Database", "before_relaxation": {"space_group": "Pnma", "cell": {"a": 8.46, "b": 4.14, "c": 10.15}, "sites": [["Bi", "4c", 0.13, 0.25, 0.127], ["S", "4c", 0.325, 0.25, 0.46], ["I", "4c", 0.48, 0.25, 0.82]]}}, "measured": ["Measured at an unlisted temperature: a = 8.460 Å, b = 4.140 Å and c = 10.150 Å (Dönges, Zeitschrift für anorganische und allgemeine Chemie 263, 112, 1950; COD 1535800). The relaxed volume is 3.4% larger. In the measured cell, the relaxed fractional coordinates put every atom within 0.28 Å of its measured place."], "notes_on_the_results": {"notes": ["Relaxed BiSI: space group Pnma, 12 atoms in the primitive cell, 30.64 Å³ per atom, 6.65 g/cm³", "Neighbours: Bi has 3 S (1 at 2.63 and 2 at 2.76 Å) and 4 I (2 at 3.23 and 2 at 3.71 Å) [1 more S at 3.81 Å]. S has 3 Bi (1 at 2.63 and 2 at 2.76 Å). I has 4 Bi (2 at 3.23 and 2 at 3.71 Å, the nearest two 80° apart).", "The strongest bonds, judged by their lengths, form chains, and the shortest contact between those is S–I at 3.61 Å.", "DFT ends in this structure both from the starting structure and from a learned potential's guess.", "Formation energy: −0.452 eV per atom, from rhombohedral Bi (space group R-3m), orthorhombic S₈ (space group Fddd) and solid I₂ (space group Cmce).", "Magnetism: no moments survive from a start with parallel spins.", "Band gap (optB86b-vdW): 1.66 eV, indirect, from a point near k = (0, 0.01, 0.42) to a point near k = (0.27, 0, 0.42). At their nearest, the two edges' k-points lie 0.20 Å⁻¹ apart. The least direct gap is 1.69 eV, at a point near k = (0.25, 0.01, 0.4). Spin–orbit coupling, which is left out, may narrow or close this gap. In our tests on 266 insulators with bismuth, pooled over methods from PBE and r²SCAN to hybrids and G₀W₀, it took 0.45 eV off the gap in the median, and up to 1.7. Here k is in the reciprocal axes of the conventional cell."]}, "run_times": {"this_calculation": ["VASP, optB86b-vdW single point, 2 runs (12 atoms, 16 k-points, spin-polarised, light settings): 71 to 77 s each on 16 vCPUs.", "The learned potential PET-OMat, finite-difference Hessian to precondition DFT's relaxation, 3 runs (12 atoms): 7 to 8 s each on 4 vCPUs (Intel Xeon), summing to 23 s.", "VASP, optB86b-vdW relaxation, 3 runs (12 atoms): from 2.5 min (60 k-points, 3 steps) to 5.8 min (8 k-points, 8 steps) on 16 vCPUs, summing to 12 min.", "VASP, optB86b-vdW single point with band energies (12 atoms, 36 k-points, bands at 150 k-points): 4.1 min on 16 vCPUs (Intel Xeon).", "Together these used 5.1 vCPU-hours."]}}